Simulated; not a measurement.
{"formula": "Ag2TeSe3", "space_group": "Cc", "property": "surface energy and work function", "of": {"face": "(1 0 0)", "terminations": ["Ag2TeSe3, with Ag2TeSe3 at 2.85 Å beneath it as cut", "Ag2TeSe3, with Ag2TeSe3 at 2.85 Å beneath it as cut"]}, "method": {"name": "r²SCAN+rVV10 on a slab", "program": "dft", "known_error": "In our r²SCAN tests, work functions were 0.2 eV too low on average and up to 0.7 (37 faces of 16 crystals), and five elements' mean surface energies within 21% of measurement; compounds' are untested."}, "notes": ["The surface stress is rough: in our test on one face of a metal, it went from 0.8 to 1.9 N/m with the mesh and the thickness.", "The cut breaks 8.3 Ag–Se (2.78 to 2.92 Å) and 4.2 Te–Se (2.70 to 2.95 Å) bonds per nm², for the two new faces together.", "The slab's two sides end in the same planes, but their atoms may lie differently, so its energy and stress are their means, and any pair of numbers has one for each.", "The slab is bare and stoichiometric. A learned potential (PET-OMat) chose its cut and starting positions, from which r²SCAN+rVV10 relaxed it, with its middle held. A reconstruction may have been missed, and no other thickness was tried.", "The values leave out spin–orbit coupling.", "The remaining notes are on the crystal's structure and ground state.", "r²SCAN+rVV10 puts Cu's and Ag's filled d levels too high, so such a compound's gap is typically 0.6 to 1.1 eV too narrow, and can close."], "caution": "The crystal's structure or ground state is in some doubt; see the notes after the results.", "values": {"mean_surface_energy_J_per_m2": 0.45, "work_function_eV": [4.96, 5.02], "mean_tensile_surface_stress_averaged_over_directions_N_per_m": 0.7, "outer_atoms_move_out_from_slab_middle_A": [{"Te": 0.35, "Se": {"least": -0.08, "greatest": 0.09}, "Ag": {"least": -0.2, "greatest": -0.07}}, {"Te": 0.01, "Se": {"least": -0.07, "greatest": 0.04}, "Ag": -0.05}]}, "structure": {"cell": {"a": 6.919, "b": 12.022, "c": 7.983, "beta": 124.62}, "sites": [["Ag", "4a", 0, 0.003, 0], ["Ag", "4a", -0.0092, 0.3349, 0.5084], ["Te", "4a", 0.0079, 0.33, 0.014], ["Se", "4a", 0.4813, 0.3443, 0.2291], ["Se", "4a", 0.4883, -0.0056, 0.2264], ["Se", "4a", 0.4897, 0.3229, 0.7483]], "relaxed_in": "r²SCAN+rVV10", "starting_structure": "a calculated one from the Alexandria database", "slab": {"atoms": 48, "thickness_A": 11.4, "surface_cell": {"a": 7.98, "b": 12.02, "gamma": 90.0}}}, "ground_state": {"method": "r²SCAN+rVV10", "program": "dft", "energy_above_hull_meV_per_atom": 4, "magnetic_order": "none"}, "notes_on_the_results": {"notes": ["Another cut of this face gives 0.5 J/m², as the mean of its two sides.", "The remaining notes are on the crystal's structure and ground state.", "The crystal's relaxation moved far from the starting structure."]}, "run_times": {"this_property": ["The learned potential PET-OMat, first guess at the structure, which DFT may not use (12 atoms): 11 s on 4 vCPUs (AMD EPYC).", "The learned potential PET-OMat, screening and relaxations of candidate slabs, 4 runs (at most 112 atoms): from 78 s (1 face) to 8.1 min (17 faces) on 16 vCPUs (AMD EPYC), summing to 13 min.", "r²SCAN+rVV10 relaxation in a fixed cell, 5 runs (cell with vacuum): from 2.8 min (24 atoms, 36 k-points, 6 steps) to 9.0 min (48 atoms, 15 k-points, 11 steps) on 16 vCPUs (Intel Xeon), summing to 25 min.", "r²SCAN+rVV10 single point, 8 runs: from 28 s (12 atoms, 640 k-points) to 3.6 min (48 atoms, 35 k-points, cell with vacuum) on 16 vCPUs, summing to 15 min.", "Together these used 14 vCPU-hours.", "These runs were for 5 cuts of its faces together."]}}